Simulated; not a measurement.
{"formula": "Ca2Ir4InSn3", "space_group": "P-4m2", "property": "electric field gradients and quadrupole couplings", "method": {"name": "r²SCAN", "program": "dft", "known_error": "These runs use's own PAW data, which differ from the ground state's."}, "notes": ["The gradients are for atoms at rest. Vzz is the tensor's principal value of largest size. A coupling is the size of eQVzz/h, for the isotope's tabulated quadrupole moment Q (Stone, IAEA, INDC(NDS)-0833, 2021). A site's number counts its element's sites in the structure's order.", "Spin–orbit coupling is left out, which can move the gradients at and beside Ir, In and Sn. In our tests it moved some heavy elements' by next to nothing, and Bi's in Bi₂Se₃ by over half."], "caution": "Some of these results are doubtful; see the notes after them.", "structure": {"cell": {"a": 4.385, "c": 11.12}, "sites": [["Ca", "2g", 0, 0.5, 0.2413], ["Ir", "1a", 0, 0, 0], ["Ir", "1b", 0.5, 0.5, 0], ["Ir", "2g", 0, 0.5, 0.6378], ["In", "1c", 0.5, 0.5, 0.5], ["Sn", "1d", 0, 0, 0.5], ["Sn", "2g", 0, 0.5, 0.8708]], "relaxed_in": "r²SCAN", "starting_structure": "a calculated one from the Alexandria database"}, "values": {"sites": {"Ca": {"Vzz_1e21_V_per_m2": 0.9, "asymmetry": 0.01, "isotope": "43Ca", "quadrupole_coupling_size_MHz": 0.886, "highest_NQR_line_MHz": 0.19}, "Ir1": {"Vzz_1e21_V_per_m2": 11.9, "asymmetry": 0.0, "Vzz_axis": "along c", "isotope": "191Ir", "quadrupole_coupling_size_MHz": 235, "highest_NQR_line_MHz": 118}, "Ir2": {"Vzz_1e21_V_per_m2": 12.2, "asymmetry": 0.0, "Vzz_axis": "along c", "isotope": "191Ir", "quadrupole_coupling_size_MHz": 240, "highest_NQR_line_MHz": 120}, "Ir3": {"Vzz_1e21_V_per_m2": -12.4, "asymmetry": 0.42, "Vzz_axis": "along c (towards a neighbouring Sn)", "isotope": "191Ir", "quadrupole_coupling_size_MHz": 245, "highest_NQR_line_MHz": 126}, "In": {"Vzz_1e21_V_per_m2": -2.79, "asymmetry": 0.0, "isotope": "115In", "quadrupole_coupling_size_MHz": 52.1, "highest_NQR_line_MHz": 8.69}, "Sn1": {"Vzz_1e21_V_per_m2": -6.23, "asymmetry": 0.0}, "Sn2": {"Vzz_1e21_V_per_m2": -9.2, "asymmetry": 0.02}}}, "ground_state": {"method": "r²SCAN", "program": "dft", "energy_above_hull_meV_per_atom": 36, "magnetic_order": "none"}, "notes_on_the_results": {"notes": ["By Löwdin's projections in the DFT code, Ir1's d orbitals hold 8.22 electrons, and dxy + dx²−y² − (dxz + dyz)/2 − dz² is −0.20, with z along the axis of Vzz; Ir2's d orbitals hold 8.23 electrons, and dxy + dx²−y² − (dxz + dyz)/2 − dz² is −0.20, with z along the axis of Vzz; Ir3's d orbitals hold 8.33 electrons, and dxy + dx²−y² − (dxz + dyz)/2 − dz² is +0.10, with z along the axis of Vzz. These counts move charge from anions to cations, so they compare only between sites with like neighbours, and to about 0.03 electron. A positive imbalance makes Vzz more positive, but uneven p orbitals, which aren't counted, often outweigh it.", "The gradient at Ir1, Ir2 and Ir3 is less sure than the known error says.", "At Ca, In, Sn1 and Sn2, a coarser mesh of k-points may change the gradient by up to a quarter, or by 0.04 × 10²¹ V/m² where it is small."]}, "run_times": {"this_property": ["r²SCAN single point with electric field gradients (10 atoms, 1,960 k-points): 3.8 min on 4 vCPUs (Intel Xeon).", "r²SCAN single point with electric field gradients on a coarser k-mesh as a check (10 atoms, 800 k-points): 62 s on 4 vCPUs (Intel Xeon).", "r²SCAN single point (10 atoms, 384 k-points): 47 s on 4 vCPUs (AMD EPYC).", "Together these used 22 vCPU-minutes."]}}